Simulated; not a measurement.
{"formula": "MnSeS", "space_group": "C2/m", "property": "orbital make-up of the electronic states", "method": {"name": "r²SCAN+rVV10, with Löwdin's projections of the states", "program": "our DFT code", "known_error": "In our tests on 61 crystals, our DFT code and VASP agreed within 0.05 eV on a centre and 1 point on a share nine times in ten, but another choice of orbitals often changes a share by 10 to 60% of itself, and typically moves a centre by 0.1 eV, or by 0.3 for an early metal's d and 0.7 for a metal's p."}, "notes": ["Our DFT code projects the states on free atoms' orbitals, made orthogonal by Löwdin's method, and our own script averages over energy, so counts and shares are approximate.", "A shell's centre is the mean energy of the middle 80% of its filled states, over all its element's atoms, and its marks are the means around their 10% and 90% points. Its count includes its share of the bonds, so a formally empty shell has one too.", "Energies are from the Fermi level, and states are counted down to −12 eV, or −17 for Se 4p and S 3p. A shell may have gaps between its marks, so its centre is a mean and needn't be a level. Weight in a distant band can pull a mark far out, and the centre too.", "Densities of states are of both spins, and are converged to about 5%, except beside narrow peaks and in dips. Those at the Fermi level are averaged over about 0.1 eV, so beside a steep edge they take in its tail.", "The rest of the states lies in shells that aren't named, such as most elements' outer s, or in no orbital, as between the atoms. Most metals' empty p shells aren't projected on, so their neighbours' counts and shares take in part of that weight.", "These states are calculated without spin–orbit coupling, which would split Se 4p.", "The remaining notes are on the crystal's structure and ground state.", "Without a U, r²SCAN+rVV10 can turn an insulating sulfide or selenide with moments into a metal, as r²SCAN did GaV₄S₈ in our tests, though most such metals had no gap in HSE06 either.", "r²SCAN+rVV10 can give a metal moments that are too large, or that the real one lacks, and can choose the wrong order.", "r²SCAN's large moments on Mn made several metals' volumes over 5% too large in our tests."], "caution": "The crystal's structure or ground state is in some doubt; see the notes after the results.", "structure": {"cell": {"a": 11.991, "b": 3.432, "c": 5.965, "beta": 98.38}, "sites": [["Mn", "2a", 0, 0, 0], ["Mn", "2d", 0, 0.5, 0.5], ["Se", "4i", 0.1235, 0, 0.3704], ["S", "4i", 0.3943, 0, 0.138]], "relaxed_in": "r²SCAN+rVV10", "starting_structure": "a calculated one from the Alexandria database"}, "values": {"filled_shells": {"Mn 3d": {"electrons_per_atom": 5.3, "centre_eV": -3.78, "lower_mark_eV": -5.3, "upper_mark_eV": -2.2}, "Se 4p": {"electrons_per_atom": 4.5, "centre_eV": -3.18, "lower_mark_eV": -5.4, "upper_mark_eV": -1.1}, "S 3p": {"electrons_per_atom": 4.6, "centre_eV": -3.51, "lower_mark_eV": -5.6, "upper_mark_eV": -1.4}}, "states_at_the_fermi_level_per_eV_per_atom": 0.12, "mean_states_per_eV_per_atom_in_ranges_from_the_fermi_level": {"−1.5 to 0 eV": 0.32, "−0.3 to 0 eV": 0.14, "0 to 0.3 eV": 0.16, "0 to 1.5 eV": 0.79}, "shares_at_the_fermi_level_percent": {"Se 4p": 48, "S 3p": 27, "Mn 3d": 21, "the rest": 4}, "states_at_the_fermi_level_per_eV_per_atom_of_its_element": {"Mn 3d": 0.076, "Se 4p": 0.17, "S 3p": 0.097}}, "ground_state": {"method": "r²SCAN+rVV10", "program": "our DFT code", "energy_above_hull_meV_per_atom": 10, "magnetic_order": "ferromagnetic", "kind_of_order_is_decided_in_this_method": false}, "notes_on_the_results": {"notes": ["Within 1.5 eV of the Fermi level the density of states, per eV and atom and averaged over about 0.1 eV, is highest (1.77) at +1.45 eV. Within 1.5 eV of the Fermi level it is lowest (0.11) at −0.05 eV.", "The remaining notes are on the crystal's structure and ground state.", "The magnetic order is undecided, since the lowest states are too close to rank with confidence."]}, "run_times": {"this_property": ["Our DFT code, r²SCAN+rVV10 single point with density of states (6 atoms, 726 k-points, 4,400-point k-mesh for the density of states, spin-polarised): 79 s on 16 vCPUs (AMD EPYC)."]}}